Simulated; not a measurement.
{"formula": "Sr3CaNi2", "space_group": "C2/m", "property": "orbital make-up of the electronic states", "method": {"name": "r²SCAN+rVV10, with Löwdin's projections of the states", "program": "our DFT code", "known_error": "In our tests on 61 crystals, our DFT code and VASP agreed within 0.05 eV on a centre and 1 point on a share nine times in ten, but another choice of orbitals often changes a share by 10 to 60% of itself, and typically moves a centre by 0.1 eV, or by 0.3 for an early metal's d and 0.7 for a metal's p."}, "notes": ["Our DFT code projects the states on free atoms' orbitals, made orthogonal by Löwdin's method, and our own script averages over energy, so counts and shares are approximate.", "A shell's centre is the mean energy of the middle 80% of its filled states, over all its element's atoms, and its marks are the means around their 10% and 90% points. Its count includes its share of the bonds, so a formally empty shell has one too.", "Energies are from the Fermi level, and states are counted down to −12 eV. A shell may have gaps between its marks, so its centre is a mean and needn't be a level. Weight in a distant band can pull a mark far out, and the centre too.", "Densities of states are of both spins, and are converged to about 5%, except beside narrow peaks and in dips. Those at the Fermi level are averaged over about 0.1 eV, so beside a steep edge they take in its tail.", "The rest of the states lies in shells that aren't named, such as most elements' outer s, or in no orbital, as between the atoms. Most metals' empty p shells aren't projected on, so their neighbours' counts and shares take in part of that weight.", "The empty d shells of Sr and Ca are projected on for the shares, and not for the counts.", "The d shells of Sr and Ca are wide enough to take in part of the neighbours' states, so their weight at the Fermi level can be too high."], "caution": "The crystal's structure or ground state is in some doubt; see the notes after the results.", "values": {"filled_shells": {"Ni 3d": {"electrons_per_atom": 9.1, "centre_eV": -1.68, "lower_mark_eV": -2.6, "upper_mark_eV": -0.7}}, "states_at_the_fermi_level_per_eV_per_atom": 0.54, "mean_states_per_eV_per_atom_in_ranges_from_the_fermi_level": {"−1.5 to 0 eV": 1.28, "−0.3 to 0 eV": 0.61, "0 to 0.3 eV": 0.79, "0 to 1.5 eV": 1.02}, "shares_at_the_fermi_level_percent": {"Sr 4d": 43, "Ni 3d": 23, "Ca 3d": 9, "the rest": 25}, "states_at_the_fermi_level_per_eV_per_atom_of_its_element": {"Sr 4d": 0.46, "Ca 3d": 0.28, "Ni 3d": 0.38}}, "structure": {"cell": {"a": 18.445, "b": 4.116, "c": 12.957, "beta": 123.25}, "sites": [["Sr", "4i", 0.0883, 0, 0.4397], ["Sr", "4i", 0.0893, 0, 0.9496], ["Sr", "4i", 0.3349, 0, 0.2431], ["Ca", "4i", 0.3338, 0, 0.7312], ["Ni", "4i", 0.2598, 0, 0.4701], ["Ni", "4i", 0.2597, 0, 0.9711]], "relaxed_in": "r²SCAN+rVV10", "starting_structure": "a calculated one from the Alexandria database"}, "ground_state": {"method": "r²SCAN+rVV10", "program": "our DFT code", "energy_above_hull_meV_per_atom": 62, "magnetic_order": "ferrimagnetic", "kind_of_order_is_decided_in_this_method": false}, "notes_on_the_results": {"notes": ["Within 1.5 eV of the Fermi level the density of states, per eV and atom and averaged over about 0.1 eV, is highest (2.11) at the lower end of that range. Within 1.5 eV of the Fermi level it is lowest (0.54) at the Fermi level.", "The remaining notes are on the crystal's structure and ground state.", "DFT often gives a metal weak moments that the real one lacks, so this one's may not be real.", "In its magnetic order, a distortion shifts atoms by up to 0.01 Å, which is averaged out in the structure that is given."]}, "run_times": {"this_property": ["Our DFT code, r²SCAN+rVV10 single point with density of states, with its SCF unconverged, 2 runs (24 atoms, 81 k-points, 480-point k-mesh for the density of states, spin-polarised): 9.0 to 9.6 min each on 16 vCPUs (AMD EPYC).", "Our DFT code, r²SCAN+rVV10 single point with density of states, 2 runs (24 atoms, 81 k-points, 480-point k-mesh for the density of states, spin-polarised): 25 to 29 min each on 32 vCPUs (AMD EPYC).", "Together these used 34 vCPU-hours.", "Of these, the runs added for the analysis of the shells (methods run: r²SCAN+rVV10) used 18 vCPU-hours.", "Of these, the runs added for the analysis of the Fermi level (methods run: r²SCAN+rVV10) used 16 vCPU-hours.", "A calculation may also rest on runs that weren't added for it."]}}